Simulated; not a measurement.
{"fragment": "(CH3)2NNH2", "formula": "C2H8N2", "face": "Ru(0001)", "about": "Part of a network of reactions for the thermal atomic layer deposition of Ru on itself. The slab was cut from the crystal at rev-vdW-DF2's lattice (a = 2.711, c = 4.276 Å), and is 6.4 Å thick, with its lowest 50% of atoms held. In rev-vdW-DF2's tests of this slab with Cl, CO and an adatom, a finer k-mesh than the energies' moved an energy of adsorption by up to 0.01 eV (0.5%), a wider cell (where the site was the same) by 0.01 eV (0.6%), and more held layers by 0.07 eV (3.3%), where the percentages are of those energies' mean size.", "method": "Plane-wave PAW DFT. rev-vdW-DF2 made the structures and vibrations, from starts that learned potentials proposed, and r²SCAN+rVV10, optB88-vdW and RPBE are single points on those structures. optB88-vdW is close kin to rev-vdW-DF2, so their agreement shows little, and RPBE has no dispersion, so it binds large fragments too weakly. A star marks what is adsorbed. Each fragment is alone in its cell on a clean face, where a film that grows is crowded and rough. Energies are electronic, with no zero-point energy unless they say so. The slab is Ru64, with its lowest 32 atoms held, in a cell of 1.02 nm² by 22.5 Å, with a dipole correction. Its k-mesh is 2×2 shifted for structures and 3×3 shifted for energies, which are extrapolated from a Gaussian smearing of 0.2 eV. Each energy had a search for lower electronic states. rev-vdW-DF2's also tested for a magnet, and the other methods have spin only where it found one. Free molecules and solids were relaxed in rev-vdW-DF2 too, in cells and meshes of their own, and each method has one cutoff for them and the slab. Atoms count as bonded within 1.22 times the sum of their covalent radii plus 0.1 Å, and hollows of different stacking aren't told apart. Wavenumbers are with the slab held still, so by the reduced mass the stretch of a bond to one of its atoms is too low, by up to about half where that atom is much the lighter.", "search": "The learned potential PET-MAD relaxed 112 starts, which were made by docking it at random sites. It then tried 64 changes to the lowest. Another learned potential relaxed 144 more starts. DFT relaxed 3 of the proposed structures.", "known_errors": ["Against 9 binding energies of H, O and small molecules on Ru, Rh and Ir, derived from measurements, the mean absolute error was 0.33 eV (29% of the mean size) in rev-vdW-DF2, 0.49 (43%) in r²SCAN+rVV10, 0.33 (29%) in optB88-vdW and 0.29 (25%) in RPBE. In rev-vdW-DF2, all of them were too strong. RPBE's error is mostly that of NH₃ and two alkanes, which it binds too weakly or not at all. In rev-vdW-DF2, 7 differences between them of over 0.2 eV (0.61 on average) were 25% off, and 100% had the right sign. So rev-vdW-DF2 missed our pass mark (0.2 eV and 25%, with differences under 50% off and 85% right in sign). Trends between faces are barely tested. No measured case had a halogen, a precursor or a large ligand, or was on Mo or a compound.", "A random 75 early fragments were searched again, about three times as hard and from another seed. In rev-vdW-DF2 that found a state over 0.1 eV lower (3% of a mean formation energy) in 6 of them, by at most 0.8 eV. The larger ones among them had had about 50 to 65 starts on PET-MAD, where later ones have 112."], "adsorption_energy_eV": {"reaction": "(CH3)2NNH2(g) → (CH3)2NNH2*", "rev-vdW-DF2": -1.81, "r²SCAN+rVV10": -2.06, "optB88-vdW": -1.81, "RPBE": -0.49, "range": "1.57 eV, 102% of their mean size (0.25 eV without RPBE)", "signs": "agree"}, "formation_energy_eV": {"reaction": "2 CH4(g) + 2 NH3(g) → (CH3)2NNH2* + 3 H2(g)", "rev-vdW-DF2": 1.58, "r²SCAN+rVV10": 1.69, "optB88-vdW": 1.57, "RPBE": 3.42, "range": "1.85 eV, 90% of their mean size (0.12 eV without RPBE)", "signs": "agree"}, "desorption": {"about": "Whole, by detailed balance with an ideal gas, assuming that every collision sticks with no barrier, on 15 sites a nm². It may react sooner. The adsorbate's atoms vibrate harmonically on a rigid slab, with imaginary modes and those under 50 cm⁻¹ raised to that, which understates the entropy of what is loosely bound.", "°C": [200, 300, 400], "rev-vdW-DF2_zero_point_change_on_adsorbing_eV": 0.06, "free_energy_of_adsorption_at_10_Pa_eV": {"rev-vdW-DF2": [-0.43, -0.16, 0.11], "r²SCAN+rVV10": [-0.68, -0.41, -0.14], "optB88-vdW": [-0.43, -0.15, 0.12]}, "log10_rate_constant_per_s": {"rev-vdW-DF2": [-0.5, 2.6, 4.8], "r²SCAN+rVV10": [-3.3, 0.4, 2.9], "optB88-vdW": [-0.5, 2.6, 4.8], "range": [2.8, 2.2, 1.9]}, "unbound_at_this_structure_or_too_weakly_bound_for_a_rate_in": ["RPBE"]}, "in_rev-vdW-DF2": {"bonded": "N to 1 Ru (×2)", "bonds_to_the_slab_Å": {"N5–Ru(s)": [2.3], "N10–Ru(s)": [2.18]}, "own_bonds_Å": {"C1–N5": 1.48, "N5–C6": 1.48, "N5–N10": 1.49}, "bader_charge_e": 0.16, "bader_charges_e": {"C1": 0.27, "N5": -0.65, "C6": 0.27, "N10": -0.7}, "work_function_eV": {"clean": 5.3, "with_it": 3.69}, "d_band_centre_of_the_bonded_atoms_when_clean_eV": -1.46, "largest_move_of_a_slab_atom_Å": 0.07, "wavenumbers_cm-1": "47 95 104 196 203 284 294 362 393 431 500 534 739 901 977 1047 1068 1077 1154 1187 1283 1374 1397 1402 1414 1425 1431 1543 2870 2881 2938 2959 3027 3030 3278 3368", "poses_and_their_eV_above_it_on_the_structures_mesh": [["N to 1 Ru (×2)", 0.0], ["N to 1 Ru", 0.31], ["N to 1 Ru", 0.39]], "structure_Å": "C1 0.00 0.00 2.99; H2 -0.16 0.35 4.03; H3 0.46 -1.00 2.99; H4 -0.96 -0.06 2.46; N5 0.91 0.92 2.27; C6 2.15 1.09 3.06; H7 2.68 0.13 3.07; H8 2.80 1.83 2.56; H9 1.91 1.41 4.09; N10 0.23 2.24 2.15; H11 -0.65 2.22 2.68; H12 0.84 2.97 2.54; Ru(s) 1.23 0.38 0.07; Ru(s) -0.10 2.69 0.04"}, "run_times": ["a search for a fragment's poses with the learned potential PET-MAD (76 atoms): 376 s on 16 vCPUs (AMD EPYC).", "relaxations with a learned potential, and not DFT (76 atoms): 19 s on one shared H100.", "rev-vdW-DF2 relaxation of a slab, 4 runs (64 to 76 atoms): 29 to 237 s each on 16 vCPUs (AMD EPYC).", "rev-vdW-DF2 single point on a slab, with a search for lower electronic states, 3 runs (64 to 76 atoms): 16 to 310 s each on 16 vCPUs (AMD EPYC).", "r²SCAN+rVV10 single point on a slab, with a search for lower electronic states, 2 runs (64 to 76 atoms): 130 to 180 s each on 16 vCPUs (AMD EPYC).", "optB88-vdW single point on a slab, with a search for lower electronic states, 2 runs (64 to 76 atoms): 32 to 65 s each on 16 vCPUs (AMD EPYC).", "RPBE single point on a slab, with a search for lower electronic states, 2 runs (64 to 76 atoms): 24 to 42 s each on 16 vCPUs (AMD EPYC).", "rev-vdW-DF2 force constants of an adsorbate by finite differences in the DFT code, 2 runs (76 atoms): 559 to 626 s each on 16 vCPUs (AMD EPYC)."]}